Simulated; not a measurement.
{"formula": "HfTiPd2Cu2In2", "space_group": "P-4m2", "property": "electric field gradients and quadrupole couplings", "method": {"name": "r²SCAN", "program": "our DFT code", "known_error": "In our tests on 74 crystals, 83 quadrupole couplings of various elements lay typically 10% from the measured ones, and within 25% four times in five, though small ones can be far off."}, "notes": ["The gradients are for atoms at rest. Vzz is the tensor's principal value of largest size. A coupling is the size of eQVzz/h, for the isotope's tabulated quadrupole moment Q (Stone, IAEA, INDC(NDS)-0833, 2021). A site's number counts its element's sites in the structure's order.", "Spin–orbit coupling is left out, which can move the gradients at and beside Hf and In. In our tests it moved some heavy elements' by next to nothing, and Bi's in Bi₂Se₃ by over half.", "The gradient at Pd is what is left of large parts that cancel. In our repeats of gradients over 0.3 × 10²¹ V/m² that passed our other checks, our DFT code's and VASP's sizes differed by over a quarter at 3 of 36 sites of Pd and 12 of 55 of Pt."], "caution": "Some of these results are doubtful; see the notes after them.", "values": {"sites": {"Hf": {"Vzz_1e21_V_per_m2": -1.18, "asymmetry": 0.0, "isotope": "177Hf", "quadrupole_coupling_size_MHz": 95.8, "highest_NQR_line_MHz": 20.5}, "Ti": {"Vzz_1e21_V_per_m2": 0.53, "asymmetry": 0.0, "isotope": "49Ti", "quadrupole_coupling_size_MHz": 3.17, "highest_NQR_line_MHz": 0.679}, "Pd": {"Vzz_1e21_V_per_m2": 0.04, "asymmetry": 0.81, "isotope": "105Pd", "quadrupole_coupling_size_MHz": 0.682, "highest_NQR_line_MHz": 0.186}, "Cu": {"Vzz_1e21_V_per_m2": -0.23, "asymmetry": 0.28, "Vzz_axis": "at right angles to c", "isotope": "63Cu", "quadrupole_coupling_size_MHz": 1.24, "highest_NQR_line_MHz": 0.63}, "In1": {"Vzz_1e21_V_per_m2": 2.02, "asymmetry": 0.0, "isotope": "115In", "quadrupole_coupling_size_MHz": 37.6, "highest_NQR_line_MHz": 6.27}, "In2": {"Vzz_1e21_V_per_m2": -0.7, "asymmetry": 0.0, "isotope": "115In", "quadrupole_coupling_size_MHz": 13.0, "highest_NQR_line_MHz": 2.17}}}, "structure": {"cell": {"a": 4.502, "c": 6.425}, "sites": [["Hf", "1a", 0, 0, 0], ["Ti", "1c", 0.5, 0.5, 0.5], ["Pd", "2g", 0, 0.5, 0.2564], ["Cu", "2g", 0, 0.5, 0.7398], ["In", "1b", 0.5, 0.5, 0], ["In", "1d", 0, 0, 0.5]], "relaxed_in": "r²SCAN", "starting_structure": "a calculated one from the Open Quantum Materials Database"}, "ground_state": {"method": "r²SCAN", "program": "our DFT code", "energy_above_hull_meV_per_atom": 21, "magnetic_order": "none"}, "notes_on_the_results": {"notes": ["By Löwdin's projections, Cu's d orbitals hold 9.72 electrons, and dxy + dx²−y² − (dxz + dyz)/2 − dz² is 0.00, with z along the axis of Vzz. These counts move charge from anions to cations, so they compare only between sites with like neighbours, and to about 0.03 electron. A positive imbalance makes Vzz more positive, but uneven p orbitals, which aren't counted, often outweigh it.", "At Hf, Ti, Pd, In1 and In2, a coarser mesh of k-points may change the gradient by up to a quarter, or by 0.04 × 10²¹ V/m² where it is small.", "Where the asymmetry is near 1, Vzz's sign and axis say little."]}, "run_times": {"this_property": ["Our DFT code, r²SCAN single point with electric field gradients (8 atoms, 2,916 k-points): 37 s on 16 vCPUs (AMD EPYC).", "Our DFT code, r²SCAN single point with electric field gradients (8 atoms, 1,372 k-points): 68 s on 4 vCPUs (AMD EPYC).", "Our DFT code, r²SCAN single point (8 atoms, 640 k-points): 53 s on 4 vCPUs (AMD EPYC).", "Together these used 18 vCPU-minutes."]}}